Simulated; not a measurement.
{"formula": "RuGe", "space_group": "P2_13", "property": "relaxed structure and ground state", "method": {"name": "vdW-DF3-opt2", "program": "VASP 6.6.1", "in_general": "The crystal is relaxed with density functional theory in VASP, a plane-wave PAW code, using vdW-DF3-opt2, a nonlocal van der Waals functional, with spin. DFT starts from a learned potential's guess (PET-MAD or PET-OMat) where that lies near the starting structure, and from the starting structure too where the guess goes far. A few collinear magnetic orders are tried wherever a moment survives, and the relaxation keeps the starting symmetry unless such an order lowers it. All this is at 0 K, for perfectly ordered crystals, without zero-point energy, spin–orbit coupling or a Hubbard U. VASP gives the energies, forces and stresses, and our own optimiser moves the atoms and the cell, with the stress corrected for the finite cutoff."}, "values": {"volume_Å3_per_atom": 14.38, "density_g_per_cm3": 10.03, "formation_energy_eV_per_atom": -0.243, "band_gap_eV": 0.13, "least_direct_gap_eV": 0.24, "magnetic_order": "none"}, "structure": {"cell": {"a": 4.864}, "sites": [["Ru", "4a", 0.3717, 0.3717, 0.3717], ["Ge", "4a", 0.6635, 0.6635, 0.6635]], "relaxed_in": "vdW-DF3-opt2", "starting_structure": "a calculated one from the Materials Project", "before_relaxation": {"space_group": "P2_13", "cell": {"a": 4.857}, "sites": [["Ru", "4a", 0.3725, 0.3725, 0.3725], ["Ge", "4a", 0.664, 0.664, 0.664]]}}, "notes_on_the_results": {"notes": ["Relaxed RuGe: space group P2_13, 8 atoms in the primitive cell, 14.38 Å³ per atom, 10.03 g/cm³", "Neighbours: Ru has 7 Ge (1 at 2.46, 3 at 2.48 and 3 at 2.80 Å) and 6 Ru at 2.98 Å. Ge has 7 Ru (1 at 2.46, 3 at 2.48 and 3 at 2.80 Å). The shortest Ge–Ge distance is 3.03 Å.", "Formation energy: −0.243 eV per atom, from hcp Ru (space group P6_3/mmc) and Ge (space group Fd-3m).", "Magnetism: no moments survive from a start with parallel spins.", "Band gap (vdW-DF3-opt2): 0.13 eV, indirect, from a point near k = (0.2, 0, 0) to a point near k = (0.26, 0.25, 0). The least direct gap is 0.24 eV, at a point near k = (0.28, 0.18, 0). Here k is in the reciprocal axes of the conventional cell."]}, "run_times": {"this_calculation": ["VASP, vdW-DF3-opt2 single point, 3 runs (8 atoms): from 41 s (54 k-points, spin-polarised, light settings) to 46 s (256 k-points) on 16 vCPUs (AMD EPYC), summing to 2.1 min.", "The learned potential PET-OMat, finite-difference Hessian to precondition DFT's relaxation (8 atoms): 7 s on 4 vCPUs (AMD EPYC).", "VASP, vdW-DF3-opt2 relaxation (8 atoms, 5×5×5 k-mesh, 3 steps): 91 s on 16 vCPUs (Intel Xeon).", "VASP, vdW-DF3-opt2 single point with band energies (8 atoms, 250 k-points, bands at 162 k-points): 3.5 min on 16 vCPUs (Intel Xeon).", "Together these used 1.9 vCPU-hours."]}}